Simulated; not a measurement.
{"formula": "SbSCl9", "space_group": "C2/m", "property": "relaxed structure and formation energy", "method": {"name": "r²SCAN+rVV10", "program": "dft", "known_error": "On crystals of molecules or chains in our tests, it missed measured formation enthalpies by 0.07 eV per atom and volumes by 3% on average. Its competing phases and elements may have used any of our builds. Put on one zero, their energies agreed within 0.13 meV per atom in nine of ten, but about one magnetic run in fifty ended in another state."}, "notes": ["A learned potential took the relaxation's first steps, and DFT finished it. No distortion of lower symmetry was looked for, except any that an order of spins or orbitals brings, so the crystal may be unstable against one.", "The values with spin–orbit coupling rest on a further run, with no atom moved. All the others leave it out.", "The hull is built from a list of measured and predicted phases of these elements, in the same method. Most of those were relaxed by a learned potential and then loosely by DFT, which in a few left the potential's cell as it was.", "The cohesive energy is relative to free atoms, and not to free molecules.", "A label such as Sb1 counts that element's sites, in the structure's order.", "The formation energy is relative to rhombohedral Sb, orthorhombic S₈ and Cl₂ molecules.", "In a crystal of molecules, the gap in r²SCAN+rVV10 was typically 35 to 45% narrower than by G₀W₀ in our tests."], "structure": {"cell": {"a": 12.341, "b": 7.74, "c": 13.788, "beta": 108.19}, "sites": [["Sb", "2a", 0, 0, 0], ["Sb", "2d", 0, 0.5, 0.5], ["S", "4i", 0.1513, 0, 0.7173], ["Cl", "4g", 0, 0.3042, 0], ["Cl", "4i", 0.0358, 0, 0.1821], ["Cl", "4i", 0.2031, 0, 0.0314], ["Cl", "4i", 0.2123, 0, 0.5989], ["Cl", "4i", 0.3005, 0, 0.409], ["Cl", "8j", 0.0318, 0.281, 0.3889], ["Cl", "8j", 0.2303, 0.1997, 0.8019]], "relaxed_in": "r²SCAN+rVV10", "before_relaxation": {"source": "a calculated one from the Materials Project", "space_group": "C2/m", "cell": {"a": 12.883, "b": 7.863, "c": 13.95, "beta": 108.33}, "sites": [["Sb", "2a", 0, 0, 0], ["Sb", "2d", 0, 0.5, 0.5], ["S", "4i", 0.1576, 0, 0.7201], ["Cl", "4g", 0, 0.3, 0], ["Cl", "4i", 0.0267, 0, 0.1786], ["Cl", "4i", 0.1958, 0, 0.0372], ["Cl", "4i", 0.2185, 0, 0.6056], ["Cl", "4i", 0.3072, 0, 0.4154], ["Cl", "8j", 0.025, 0.2843, 0.388], ["Cl", "8j", 0.2311, 0.1962, 0.804]]}}, "values": {"formation_energy_eV_per_atom": -0.693, "energy_above_hull_meV_per_atom": 0, "cohesive_energy_eV_per_atom": 2.3, "band_gap_eV": 2.06, "gap_is_direct": true, "least_direct_gap_eV": 2.06, "density_g_per_cm3": 2.51, "volume_Å3_per_atom": 28.44, "magnetic_order": "none", "formation_energy_with_spin_orbit_eV_per_atom": -0.69, "band_gap_with_spin_orbit_eV": 2.06, "least_direct_gap_with_spin_orbit_eV": 2.06, "dimensions_of_bonding": 0, "is_polar": false, "nearest_neighbours_Å": {"S–Cl": 2.0, "Sb–Cl": 2.35}, "neighbours": {"Sb1 and Sb2": "6 Cl at 2.35 to 2.41 Å [SbCl₆ octahedron]", "S": "3 Cl at 2.00 Å", "Cl1, Cl2, Cl3, Cl5 and Cl6": "1 Sb at 2.35 to 2.41 Å", "Cl4 and Cl7": "1 S at 2.00 Å"}, "lowest_mixture_of_other_formulas": [{"formula": "SbCl5", "space_group": "P2_1/c", "share_of_atoms": 0.545, "formation_energy_eV_per_atom": -0.907, "structure_is_from": "the Materials Project"}, {"formula": "SCl4", "space_group": "C2/c", "share_of_atoms": 0.455, "formation_energy_eV_per_atom": -0.347, "structure_is_by_analogy": true}], "energy_above_that_mixture_meV_per_atom": -40}, "notes_on_the_results": {"notes": ["The strongest bonds, judged by their lengths, form separate SbCl₆ and SCl₃ groups, and the shortest contact between those is Cl–Cl at 3.03 Å. That joins two of one kind of part, and not parts of different kinds.", "Another structure of this formula, one from the Materials Project in space group R-3m, lies 2 meV per atom below the crystal, which counts as a tie, and its volume is about 8% smaller.", "No moments survive from a start with parallel spins.", "The band gap is direct, at Γ."]}, "run_times": {"relaxation_and_ground_state": ["r²SCAN+rVV10 single point (22 atoms, 18 k-points, spin-polarised): 16 s on 16 vCPUs (Intel Xeon).", "r²SCAN+rVV10 single point (22 atoms, 15 k-points): 23 s on 4 vCPUs (Intel Xeon).", "r²SCAN+rVV10 relaxation, 2 runs (22 atoms): 9 s (75 k-points, 2 steps) and 11 s (18 k-points, 8 steps) on 16 vCPUs (AMD EPYC).", "r²SCAN+rVV10 single point with band energies, 2 runs (22 atoms, 18 k-points): 6 s (bands at 11 k-points) and 7 s (bands at 52 k-points) on 16 vCPUs (AMD EPYC).", "r²SCAN+rVV10+SOC single point with band energies (22 atoms, 15 k-points, bands at 10 k-points): 22 s on 16 vCPUs (Intel Xeon).", "Together these used 20 vCPU-minutes."]}}